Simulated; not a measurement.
{"formula": "Sm(OH)2Cl", "space_group": "Pnma", "property": "lattice thermal conductivity", "of": {"temperature_K": 300}, "method": {"name": "the phonons' Boltzmann equation with three-phonon, four-phonon and isotope scattering, and wave-like tunnelling between branches, on forces from r²SCAN", "program": "Our DFT code, and phono3py 4.13, with our own scripts for the force constants, the four-phonon rates and the isotopes' scattering", "known_error": "In our test of r²SCAN near 300 K on 44 crystals that are bonded in three dimensions, it lay typically 13% above single crystals' measured values and 50% above polycrystals', and one in ten was off by a factor of 2. None of those was a metal or a magnet, or held hydrogen. Our first tests had four-phonon rates from the quartic constants alone. With this record's method, on r²SCAN's or r²SCAN+rVV10's forces from our DFT code, 68 crystals' conductivities near 300 K lay a median of 12% above their measured values, and missed them by a factor of 1.3 on average. Most of those have no molecular ion."}, "notes": ["The conductivity is a mean over directions, for the perfect lattice as it is at 0 K, whether or not that survives to this temperature.", "The force constants were fitted to the forces in 58 randomly displaced supercells, with Born charges found by perturbation theory in our DFT code with r²SCAN.", "The strongest bonds set the cubic forces' share, which says little of a loosely held atom.", "The carriers' medians are weighted by the heat that each mode carries, and that of the free path needn't be the product of the other two. These medians follow whichever modes still carry the heat, so more scattering can raise them.", "The carriers' speed along a direction is only its part that way, and the figures that name no direction are of the mean.", "Branches are counted from the lowest at each wavevector.", "The phonons' mesh has 273 wavevectors, and a listed mode's share of the heat is that of all its equivalent wavevectors together. The modes nearest Γ also stand for the longer waves that the mesh misses, so their shares, and those of the lowest frequencies, depend on the mesh.", "Tunnelling between branches is in the conductivity, and is left out of the shares of the heat and of the medians.", "The 4f levels of Sm, which scatter phonons and hold heat in a real crystal, are left out.", "Hydrogen's zero-point motion is large, and its effect on the force constants is left out. In our test, r²SCAN gave LiH 1.5 times its measured conductivity, and NaH 3 times a pressed pellet's.", "Wavevectors q are in the reciprocal axes of the conventional cell.", "Our tests of these vibrations against measurement had no crystal with a partly filled 4f shell in the core.", "The remaining notes are on the crystal's structure and ground state.", "Sm is calculated as trivalent, with its 4f electrons held in the core, so their moment and levels are left out. Its PAW file is pslibrary's, regenerated with an added f projector that was set by agreement with VASP.", "Sm's empty 4f level may really lie below the conduction band, and narrow the gap.", "The gap in r²SCAN is usually too narrow, unless a real 4f level lies inside it."], "values": {"conductivity_W_per_m_K": 4.5, "conductivity_by_axis_W_per_m_K": {"a": 1.8, "b": 7.8, "c": 3.9}, "isotopically_pure_conductivity_W_per_m_K": 4.6, "conductivity_in_100_nm_grains_W_per_m_K": 3.4, "conductivity_by_axis_within_one_100_nm_grain_W_per_m_K": {"a": 1.1, "b": 6.0, "c": 3.0}, "frequency_below_which_heat_is_carried_in_100_nm_grains_cm-1": {"50%": 77, "90%": 302}, "percent_of_heat_by_the_lowest_three_branches_in_100_nm_grains": 32, "lattice_thermal_diffusivity_mm2_per_s": 2.0, "isochoric_heat_capacity_MJ_per_m3_K": 2.26, "heat_carriers": {"median_free_path_nm": 18, "median_speed_km_per_s": 2.3, "median_lifetime_ps": 7.6, "percent_of_heat_capacity_that_carries_half_the_heat": 2.0}, "heat_carriers_along_the_best_direction": {"median_speed_km_per_s": 2.2, "median_lifetime_ps": 6.5, "percent_of_heat_capacity_that_carries_half_the_heat": 1.8}, "heat_carriers_along_the_worst_direction": {"median_speed_km_per_s": 1.8, "median_lifetime_ps": 22, "percent_of_heat_capacity_that_carries_half_the_heat": 0.2}, "frequency_below_which_heat_is_carried_cm-1": {"50%": 62, "90%": 164}, "percent_of_heat_by_frequency_cm-1": {"0 to 50": 40, "50 to 100": 30, "100 to 150": 17, "150 to 200": 4, "200 to 250": 0, "250 to 300": 1, "300 to 350": 2, "350 to 400": 2, "over 400": 4}, "percent_of_heat_by_branch": {"1": 14, "2": 14, "3": 10, "4": 16, "5": 12, "6": 5, "7 to 72": 30}, "modes_that_carry_the_most_heat": [{"branch": 4, "at": "q = (0, 1/13, 0)", "equivalent_wavevectors": 2, "frequency_cm-1": 37, "speed_km_per_s": 5.4, "lifetime_ps": 43, "percent_of_heat": 4.6}, {"branch": 2, "at": "q = (1/3, 1/13, 0)", "equivalent_wavevectors": 4, "frequency_cm-1": 27, "speed_km_per_s": 2.3, "lifetime_ps": 58, "percent_of_heat": 2.7}, {"branch": 4, "at": "q = (0, 1/13, 1/7)", "equivalent_wavevectors": 4, "frequency_cm-1": 51, "speed_km_per_s": 4.8, "lifetime_ps": 14, "percent_of_heat": 2.4}, {"branch": 4, "at": "q = (1/3, 0, 0)", "equivalent_wavevectors": 2, "frequency_cm-1": 35, "speed_km_per_s": 3.7, "lifetime_ps": 31, "percent_of_heat": 2.3}, {"branch": 5, "at": "q = (1/3, 1/13, 1/7)", "equivalent_wavevectors": 8, "frequency_cm-1": 57, "speed_km_per_s": 4.1, "lifetime_ps": 9.4, "percent_of_heat": 2.3}, {"branch": 1, "at": "q = (1/3, 1/13, 0)", "equivalent_wavevectors": 4, "frequency_cm-1": 26, "speed_km_per_s": 2.7, "lifetime_ps": 31, "percent_of_heat": 1.9}, {"branch": 1, "at": "q = (1/3, 1/13, 1/7)", "equivalent_wavevectors": 8, "frequency_cm-1": 28, "speed_km_per_s": 2.1, "lifetime_ps": 28, "percent_of_heat": 1.9}, {"branch": 5, "at": "q = (1/3, 1/13, 0)", "equivalent_wavevectors": 4, "frequency_cm-1": 50, "speed_km_per_s": 4.2, "lifetime_ps": 12, "percent_of_heat": 1.8}], "heat_capacity_weighted_anharmonic_linewidth_percent_of_frequency": 1.8, "cubic_forces_at_classical_thermal_displacements_percent_of_harmonic": 18, "four_phonon_percent_of_heat_carrying_phonons_scattering": 8, "tunnelling_percent_of_conductivity": 5}, "structure": {"cell": {"a": 12.663, "b": 3.752, "c": 6.263}, "sites": [["Sm", "4c", 0.0609, 0.25, 0.2483], ["O", "4c", 0.0444, 0.25, 0.6332], ["O", "4c", 0.4184, 0.25, 0.5003], ["H", "4c", 0.1136, 0.25, 0.6988], ["H", "4c", 0.3475, 0.25, 0.4432], ["Cl", "4c", 0.2809, 0.25, 0.9092]], "relaxed_in": "r²SCAN", "starting_structure": "a measured one from the Crystallography Open Database"}, "ground_state": {"method": "r²SCAN", "program": "our DFT code", "energy_above_hull_meV_per_atom": 0, "magnetic_order_without_4f_moments": "none"}, "notes_on_the_results": {"notes": ["The isotopes' scattering is by Tamura's formula, with each atom's density of modes from our own sum over 13,888 wavevectors, in place of phono3py's widths.", "The four-phonon rates are our own sum of the golden rule. Beside the quartic constants, their amplitude has the cubic ones in second order, which cancel much of the quartic term where stiff bonds swing.", "Resonances, which the three-phonon rates already count, are subtracted from the four-phonon ones, and a rate that then falls below zero is set to zero.", "The conductivity along a may not be converged, since the mesh of phonons has no more wavevectors along a than the coarser one that checks it.", "The conductivity would be 8% higher without four-phonon scattering, and 2% lower in the relaxation-time approximation.", "Our own correction for the longest sound waves, which phono3py's mesh samples poorly, gives 11% of the conductivity.", "The grains' walls are taken to scatter every phonon. The conductivity in grains includes 0.25 W/(m K) of tunnelling, which was calculated again with the walls' scattering added to the modes' widths. The values by axis within one grain include tunnelling.", "Tunnelling isn't calculated again for the mean values without four-phonon scattering and with one isotope of each element, but is held at 0.24 W/(m K).", "By the fitted force constants, the lowest optical mode at Γ is 29 cm⁻¹, moving the atoms mostly along c, with 80% of its kinetic energy on Sm and 15% on O; and the lowest mode of the waves that double the cell, at q = (1/2, 0, 0), is 21 cm⁻¹, moving the atoms mostly along c, with 73% of its kinetic energy on Sm, 15% on O and 11% on Cl. Under 40 cm⁻¹ the fit can be off by tens of cm⁻¹, and can hide a weak instability. A mode can be low because its atoms are heavy, so these shares needn't show which atom is held most loosely.", "A separate calculation of its harmonic spectrum, by frozen waves, found no imaginary mode at its own wavevectors."]}, "run_times": {"this_property": ["Drawing of randomly displaced supercells: 2 s on 4 vCPUs (AMD EPYC).", "Our DFT code, r²SCAN single point, 56 runs: from 6 s (72 atoms, 4 k-points) to 21 s (120 atoms, 6 k-points) on 16 vCPUs (AMD EPYC), summing to 9.5 min.", "Our DFT code, r²SCAN single point, 6 runs (96 atoms, 2 k-points): 12 to 18 s each on 4 vCPUs (AMD EPYC), summing to 91 s.", "Our DFT code, r²SCAN DFPT permittivity and Born charges with their ground state (24 atoms, 30 k-points, 96-point k-mesh for the field's response in a reduced basis): 2.0 min on 16 vCPUs (AMD EPYC).", "phono3py and our own script, phonon Boltzmann transport with three-phonon scattering and randomly sampled four-phonon processes, after a fit of force constants to given forces (24 atoms, 273 three-phonon q-points): 35 min on 16 vCPUs (Intel Xeon).", "Together these used 12 vCPU-hours."]}}